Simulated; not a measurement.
{"formula": "Ta5Al3C", "space_group": "P6_3/mcm", "property": "optical response and colour of a metal", "method": {"name": "r²SCAN", "program": "dft", "known_error": "In our tests on 21 metals, its reflectance near 633 nm missed the measured one by 4 percentage points in the median, but by 19 to 28 in copper, TiN and AuAl₂, and in an earlier test by 38 in VN."}, "notes": ["The spectrum is that of independent particles, without local fields or spin–orbit coupling. The free electrons' damping isn't calculated, but taken as 0.1 eV. The transitions between bands are smeared by 0.1 eV, and their lifetimes, which would smooth peaks and dips, are left out.", "A reflectance is a flat surface's at normal incidence, and the colour is that of its mirror reflection in daylight. They and ε are means over polarisations. The film is free-standing and has that mean ε, and the sunlight is AM1.5G. The sphere is far smaller than the wavelength, and a value for a range is a mean over photon energy.", "The lowest plasmon is taken as the first energy at which ε₁ rises through zero with an ε₂ under 2, or under 5 if that zero is sharp. The strongest peak of energy loss can lie far higher. Over 8 eV ε₁ often grazes zero, so the plasmon can be many eV wide, and another zero could have counted. Its energy hasn't been tested against measurement."], "values": {"unscreened_plasma_energy_of_free_electrons_eV": 2.92, "least_unscreened_plasma_energy_over_polarisations_eV": 2.48, "polarisation_of_plasmon_and_onset": "along c", "lowest_plasmon_eV": 20.4, "interband_onset_eV": null, "reflectance_percent": {"450 nm": 51, "550 nm": 54, "633 nm": 54, "650 nm": 53}, "permittivity_at_633_nm": {"ε1": 5.2, "ε2": 24}, "interband_ε2": {"0.5 eV": 63, "0.75 eV": 48, "1 eV": 35, "1.25 eV": 33, "1.5 eV": 26, "2 eV": 24, "3 eV": 15, "5 eV": 9.0}, "colour_CIELAB": {"L*": 78, "a*": 0, "b*": 3, "C*": 3}, "sunlight_absorbed_by_an_opaque_piece_percent": 44, "daylight_through_a_10_nm_film_percent": 20, "width_of_hyperbolic_range_eV": 0.0, "absorption_of_a_small_sphere_in_water_um2_per_um3": {"400 to 700 nm": 13, "700 to 1350 nm": 4.6}, "mean_interband_ε2_from_800_to_2500_nm": 39}, "structure": {"cell": {"a": 7.762, "c": 5.315}, "sites": [["Ta", "4d", "1/3", "2/3", 0], ["Ta", "6g", 0.2323, 0, 0.25], ["Al", "6g", 0.5914, 0, 0.25], ["C", "2b", 0, 0, 0]], "relaxed_in": "r²SCAN", "starting_structure": "a calculated one from the Materials Project"}, "ground_state": {"method": "r²SCAN", "program": "dft", "energy_above_hull_meV_per_atom": 42, "magnetic_order": "none"}, "notes_on_the_results": {"notes": ["The free electrons' plasma energy is 2.92 eV (2.5 across c and 3.6 along c). The plasmon is given for light polarised along c, where the crystal conducts best. That polarisation's ε₁ first rises through zero at 1.11 eV, but with an ε₂ of 41 that is too damped to count as a plasmon. The lowest zero that is sharp, or has little loss, is the plasmon at 20.40 eV.", "For light polarised along c, the ε₂ of the transitions between bands is already over 1 at 0.3 eV, the lowest energy that is looked at, so no onset is given. A clear window, in which it stays under 1 just above the plasmon, is looked for only where the plasmon lies under 5 eV.", "At 633 nm, depending on the polarisation, it reflects 53% across c and 56% along c, a contrast of 3 points.", "The absorption of a small sphere of it in water has no strong, clear peak between 0.5 and 5 eV, but rises to 48 μm² per μm³ by 5 eV. The sphere's plasmon needs ε₁ near −3.5 and a small ε₂.", "From 3.96 eV to 5.28 eV, ε₁ is negative for one polarisation and positive for another, and that is the widest of several such stretches. But to count as hyperbolic it has to be larger in size than ε₂ in both, and no such range is 0.05 eV wide. Within that stretch it comes nearest at 4.16 eV, where ε is 1.3 + 11i across c and −3.0 + 12i along c."]}, "run_times": {"this_property": ["r²SCAN single point with independent-particle optics (18 atoms, 288 k-points, 134 empty bands): 57 min on 4 vCPUs (AMD EPYC)."]}}